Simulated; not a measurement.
{"formula": "AgMg2AlTe4", "space_group": "I-42m", "property": "point defect", "of": {"defect": "F on Te's site"}, "method": {"name": "HSE06 supercell at one k-point, with the atoms held where r²SCAN+rVV10 left them after a search in PBEsol, and corrected for its size", "program": "VASP 6.6.1, with our DFT code for the band gap and the permittivities, and pydefect 0.10.1 for the correction", "known_error": "Twenty donors' levels were 0.13 eV from measured ones on average, but the eight deeper than 0.1 eV were 0.3 off and the worst 1.2."}, "notes": ["Charges from +1 to −3 were calculated, in a supercell of 48 atoms whose images lie 11.9 Å apart. There, at one mean-value k-point, away from Γ, VASP relaxed 19 defect structures with PBEsol, and then, with r²SCAN+rVV10, the best at each charge that the defect held. A relaxation stops, often at its first step in the second functional, once it is predicted to gain under 4 meV more in the first or 8 meV in the second, and that gain is counted. One that runs out of steps may have up to 50 meV left. The size correction (after Kumagai and Oba) uses a static permittivity of 8.0 to 8.1 by axis.", "Only the nearest neighbours are listed, so longer bonds may be left out.", "The remaining notes are on the crystal's structure and ground state.", "r²SCAN+rVV10 puts Cu's and Ag's filled d levels too high, so such a compound's gap is typically 0.6 to 1.1 eV too narrow, and can close.", "With spin–orbit coupling a gap in r²SCAN+rVV10 is usually too narrow, so it needn't be nearer the real one than the gap without."], "caution": "Some of these results are doubtful; see the notes after them.", "values": {"host_band_gap_eV": 2.68, "stable_charges": [1, -1], "transition_levels": [{"charges": "+1/-1", "above_valence_band_eV": 1.55, "below_conduction_band_eV": 1.13}]}, "structure": {"cell": {"a": 6.402, "c": 12.414}, "sites": [["Ag", "2a", 0, 0, 0], ["Mg", "4d", 0, 0.5, 0.25], ["Al", "2b", 0, 0, 0.5], ["Te", "8i", 0.2378, 0.2378, 0.3794]], "relaxed_in": "r²SCAN+rVV10", "starting_structure": "a calculated one from the Alexandria database"}, "ground_state": {"method": "r²SCAN+rVV10", "program": "our DFT code", "energy_above_hull_meV_per_atom": 6, "magnetic_order": "none"}, "notes_on_the_results": {"notes": ["VASP then ran HSE06 on four of the defect's structures and on the perfect cell, with the atoms held. Those are the states that were stable in r²SCAN or might become so, and the hybrid hasn't tested any other charge. The valence-band top is the perfect cell's highest level, moved by r²SCAN's step from its k-point to the true top, and the gap of 2.7 eV is HSE06's by our DFT code. These values leave out spin–orbit coupling, which narrows the ground state's gap by 0.19 eV.", "As the Fermi level rises through the gap, the defect's charge goes from +1 to −1. (+1/−1) lies 1.55 eV above the valence-band top and 1.13 eV below the conduction-band bottom. It takes more than one electron at once (negative U), and there the charge 0 lies 0.41 eV higher.", "Counting from the valence-band top, the study from r²SCAN+rVV10's energies, in the same gap, has (+1/−1) at 1.40 eV.", "At a charge of +1, it has 1 Al at 1.79 Å and 1 Mg at 2.02 Å, where Te had 1 Al at 2.62 Å, 2 Mg at 2.78 Å and 1 Ag at 2.81 Å (of which 1 Ag is now 4.31 Å away and 1 Mg is now 4.48 Å away), and lies 1.1 Å off the site, and one Mg atom has moved 0.9 Å away from the defect's site. At a charge of −1, it has 2 Mg at 1.89 Å, where Te had 1 Al at 2.62 Å, 2 Mg at 2.78 Å and 1 Ag at 2.81 Å (of which 1 Ag is now 3.28 Å away and 1 Al is now 3.54 Å away), and lies 1.6 Å off the site, and one Ag atom has moved 1.5 Å towards the defect's site.", "At a charge of −3 at least one starting structure didn't settle, or rearranged the whole cell, and is left out.", "HSE06 often makes so wide a gap too narrow, by a few tenths of an eV or, in the widest, by over 2 eV, so levels may lie further from one edge or both than is given, and one just inside the true gap may be missed."]}, "run_times": {"this_property": ["Our DFT code, r²SCAN single point, 2 runs (8 atoms): 10 s (36 k-points) and 26 s (147 k-points) on 4 vCPUs.", "Our DFT code, r²SCAN single point with band energies, 3 runs (8 atoms): from 5 s (75 k-points, bands at 4 k-points) to 17 s (36 k-points, bands at 39 k-points) on 4 vCPUs (Intel Xeon 6975P-C), summing to 30 s.", "Our DFT code, HSE06 single point with band energies (8 atoms, 75 k-points, bands at 3 k-points): 78 s on 16 vCPUs (AMD EPYC).", "Our DFT code, r²SCAN DFPT Γ-point phonons, permittivity and Born charges with their ground state (8 atoms, 75 k-points, 7×7×7 k-mesh for the density and further k-points of its own for the field's response): 43 s on 16 vCPUs (AMD EPYC).", "pydefect, finite-size charge corrections, 23 runs: 2 to 3 s each on 4 vCPUs (AMD EPYC), summing to 54 s.", "Its runs, timed or not, include those on the perfect crystal, and the semilocal search for the defect's structures."]}}